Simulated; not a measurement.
{"formula": "C10H10V", "space_group": "P2_1/c", "property": "relaxed structure and formation energy", "method": {"name": "r²SCAN+rVV10", "program": "dft", "known_error": "On molecular and organic crystals with hydrogen in our tests, none with a Hubbard U, it put 14 formation energies 0.1 eV per atom below their measured enthalpies, and made volumes 5% too small, on average. Its competing phases and elements may have used any of our builds. Put on one zero, their energies agreed within 0.13 meV per atom in nine of ten, but about one magnetic run in fifty ended in another state."}, "notes": ["The hull is built from a list of measured and predicted phases of these elements, in the same method. Most of those were relaxed by a learned potential and then loosely by DFT, which in a few left the potential's cell as it was.", "In our tests the cohesive energies of 22 transition metals missed by 0.4 eV per atom on average, and a compound carries its elements' errors in proportion.", "The formation energy leaves out zero-point energy, which matters with so much hydrogen.", "The cohesive energy is relative to free atoms, and not to free molecules.", "An organic compound can lie far above the hull and still keep, since its bonds change only over high barriers.", "The groups are judged by their atoms' distances, and leave out bonds to metals.", "A label such as C1 counts that element's sites, in the structure's order.", "The formation energy is relative to bcc V, graphite and H₂ molecules.", "Our list of phases has no other structure of this formula, so none was compared.", "Its gap is called direct or indirect in the zone of the magnetic cell, which is twice as large as the crystal's primitive cell and folds its bands.", "Without a U, the gap in r²SCAN+rVV10 of a compound with moments on an open d shell can be several times too narrow.", "r²SCAN+rVV10 can choose the wrong magnetic order, or give one to a crystal that really has none."], "values": {"formation_energy_eV_per_atom": -0.016, "energy_above_hull_meV_per_atom": 197, "cohesive_energy_eV_per_atom": 5.03, "band_gap_eV": 2.3, "gap_is_direct": true, "least_direct_gap_eV": 2.3, "density_g_per_cm3": 1.54, "volume_Å3_per_atom": 9.32, "magnetic_order": "antiferromagnetic", "kind_of_order_is_decided_in_this_method": true, "net_moment_μB_per_formula_unit": 0.0, "covalent_groups_of_non_metals_per_formula_unit": {"C5H5": 2}, "dimensions_of_bonding": 0, "is_polar": false, "nearest_neighbours_Å": {"C–H": 1.08, "V–C": 2.26}, "neighbours": {"V": "10 C (6 at 2.26 and 4 at 2.27 Å)", "C1, C2, C3, C4 and C5": "1 H at 1.08 Å, 2 C at 1.42 Å (C–C–C 108°) and 1 V at 2.26 to 2.27 Å", "H1, H2, H3, H4 and H5": "1 C at 1.08 Å"}, "lowest_mixture_of_other_formulas": [{"formula": "CH4", "space_group": "I-43m", "share_of_atoms": 0.595, "formation_energy_eV_per_atom": -0.258, "structure_is_from": "the Materials Project"}, {"formula": "C", "share_of_atoms": 0.318}, {"formula": "V6C5", "space_group": "P3_112", "share_of_atoms": 0.087, "formation_energy_eV_per_atom": -0.683, "structure_is_from": "the Materials Project"}], "energy_above_that_mixture_meV_per_atom": 197}, "measured": ["Measured at 108 K: a = 5.721 Å, b = 8.211 Å, c = 10.443 Å and β = 122.27° (Antipin and Boese, Acta Crystallographica B, 1996; COD 2101468). The relaxed volume is 5.6% smaller. In the measured cell, the relaxed fractional coordinates put every atom but H within 0.16 Å of its measured place, and every H within 0.33 Å. A measured place of H is often rough, above all where it was found with X-rays, which hardly see H and put it too near the atom that it is bonded to.", "Measured: volume 9.88 Å³/atom (108 K, diffraction)."], "structure": {"cell": {"a": 5.545, "b": 8.274, "c": 9.905, "beta": 120.5}, "sites": [["V", "2a", 0, 0, 0], ["C", "4e", 0.0682, 0.1956, 0.1758], ["C", "4e", 0.1094, 0.2365, 0.5572], ["C", "4e", 0.2749, 0.0744, 0.2544], ["C", "4e", 0.3422, 0.1844, 0.063], ["C", "4e", 0.4441, 0.0675, 0.1847], ["H", "4e", -0.018, 0.1436, 0.4749], ["H", "4e", 0.0917, 0.7297, 0.298], ["H", "4e", 0.2984, -0.0004, 0.3499], ["H", "4e", 0.4238, 0.207, 0.9863], ["H", "4e", 0.3834, 0.0147, 0.783]], "relaxed_in": "r²SCAN+rVV10", "before_relaxation": {"source": "a measured one from the Crystallography Open Database", "space_group": "P2_1/c", "cell": {"a": 5.721, "b": 8.211, "c": 10.443, "beta": 122.27}, "sites": [["V", "2a", 0, 0, 0], ["C", "4e", 0.0727, 0.2041, 0.1636], ["C", "4e", 0.1081, 0.2331, 0.5481], ["C", "4e", 0.2796, 0.0844, 0.2443], ["C", "4e", 0.3356, 0.1859, 0.0576], ["C", "4e", 0.4403, 0.0735, 0.1785], ["H", "4e", 0.005, 0.152, 0.474], ["H", "4e", 0.06, 0.741, 0.315], ["H", "4e", 0.31, 0.02, 0.328], ["H", "4e", 0.403, 0.204, 0.995], ["H", "4e", 0.419, 0.003, 0.793]]}}, "notes_on_the_results": {"notes": ["DFT reaches this structure both by itself and after a learned potential has taken the relaxation's first steps. No distortion of lower symmetry was looked for, except any that an order of spins or orbitals brings, so the crystal may be unstable against one.", "Its volume ends 6% smaller than in the measured structure from which it began. The calculation leaves out thermal and zero-point expansion.", "The strongest bonds, judged by their lengths, form separate VC₁₀H₁₀ groups, and the shortest contact between those is H–H at 2.41 Å. Between atoms other than H it is C–C at 3.48 Å."]}, "run_times": {"relaxation_and_ground_state": ["The learned potential PET-OMat, first guess at the structure, which DFT may not use (42 atoms): 16 s on 4 vCPUs (AMD EPYC).", "r²SCAN+rVV10 single point, 9 runs (spin-polarised): from 5 s (84 atoms, 8 k-points, light settings) to 20 s (42 atoms, 24 k-points) on 16 vCPUs, summing to 89 s.", "r²SCAN+rVV10 single point (42 atoms, 16 k-points, light settings): 16 s on 4 vCPUs (Intel Xeon).", "r²SCAN+rVV10 relaxation, 6 runs (spin-polarised): from 12 s (42 atoms, 112 k-points, 2 steps) to 39 s (42 atoms, 24 k-points, 11 steps) on 16 vCPUs, summing to 2.3 min.", "r²SCAN+rVV10 single point with band energies, 3 runs (84 atoms, 60 k-points, spin-polarised): from 28 s (bands at 20 k-points) to 93 s (bands at 60 k-points) on 16 vCPUs, summing to 2.5 min.", "Together these used 1.7 vCPU-hours."]}}